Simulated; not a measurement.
{"formula": "Rb6AuH2Cl3", "space_group": "C2/m", "property": "band gap", "method": {"name": "HSE06, without phonons or spin–orbit coupling, but for the values that name the coupling", "program": "dft", "known_error": "In our tests on 150 semiconductors to which it gave 1 to 4 eV, HSE06 missed the measured gap by 0.3 eV on average, and was up to about 1 eV too narrow in ionic ones."}, "notes": ["HSE06's band edges were sought on its k-mesh, at points where the ground state's bands lie at or near their edges, and where its own levels pointed to a narrower gap. So a place that symmetry doesn't fix is usually taken from those bands, and is only rough.", "The change that spin–orbit coupling makes to the gap is from HSE06 made self-consistent with it.", "In our tests on 16 gaps under 4 eV, HSE06 with the coupling was 0.2 eV narrower than measured on average, and it can be 1 eV narrower in an ionic crystal.", "Coordinates of k are in the reciprocal axes of the conventional cell."], "structure": {"cell": {"a": 19.87, "b": 4.55, "c": 9.191, "beta": 103.46}, "sites": [["Rb", "4i", 0.1716, 0, 0.0988], ["Rb", "4i", 0.1712, 0, 0.5736], ["Rb", "4i", 0.4924, 0, 0.7355], ["Au", "2a", 0, 0, 0], ["H", "4i", 0.3294, 0, 0.6599], ["Cl", "2c", 0, 0, 0.5], ["Cl", "4i", 0.3372, 0, 0.1694]], "relaxed_in": "r²SCAN+rVV10", "starting_structure": "a calculated one from the Alexandria database"}, "values": {"band_gap_eV": 3.82, "gap_type": "indirect", "valence_top_at": "near k = (1, 0.37, 0)", "conduction_bottom_at": "zone-boundary point k = (1, 0, −0.5)", "least_direct_gap_eV": 3.87, "least_direct_gap_at": "zone-boundary point k = (0.5, 0.5, −0.5)", "band_gap_with_spin_orbit_eV": 3.73, "least_direct_gap_with_spin_orbit_eV": 3.76}, "ground_state": {"method": "r²SCAN+rVV10", "program": "dft", "energy_above_hull_meV_per_atom": 44, "band_gap_eV": 3.18, "band_gap_with_spin_orbit_eV": 3.08, "magnetic_order": "none"}, "run_times": {"this_property": ["HSE06 single point with band energies, 2 runs (12 atoms): 13 s (10 k-points, bands at 2 k-points) and 16 s (15 k-points, bands at 9 k-points) on 16 vCPUs (Intel Xeon).", "HSE06+SOC single point with band energies (12 atoms, 10 k-points, bands at 2 k-points): 1.8 min on 16 vCPUs (Intel Xeon).", "Together these used 36 vCPU-minutes."]}}